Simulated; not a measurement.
{"formula": "Tl2YPuS4", "space_group": "P2/m", "property": "electric field gradients and quadrupole couplings", "method": {"name": "r²SCAN+rVV10", "program": "dft", "known_error": "In our tests on 74 crystals, none a known magnet or with a U, 83 quadrupole couplings lay typically 10% from the measured ones, but small ones can be far off, and in four salts with nearly degenerate d orbitals Fe's Mössbauer splittings were mostly 1.6 to 3 times too large."}, "notes": ["The gradients are for atoms at rest. Vzz is the tensor's principal value of largest size. A coupling is the size of eQVzz/h, for the isotope's tabulated quadrupole moment Q (Stone, IAEA, INDC(NDS)-0833, 2021). A site's number counts its element's sites in the structure's order.", "Spin–orbit coupling is left out, which can move the gradients at and beside Tl and Pu. In our tests it moved some heavy elements' by next to nothing, and Bi's in Bi₂Se₃ by over half.", "We haven't compared a gradient at Tl1 and Tl2 with measurement, so the known error doesn't cover it.", "The gradients are those of the magnetic state, whose order, uneven filling of the orbitals or slight distortion can give a site a gradient or an asymmetry that the structure's symmetry forbids. Where it makes a site's atoms differ, the largest is given. An NQR line leaves out the hyperfine field of that order, which would split it.", "The remaining notes are on the crystal's structure and ground state.", "A partly filled 5f shell has several states in r²SCAN, and a calculation can end in one that is up to 0.1 eV per atom above the lowest, with another gap and another ranking of the magnetic orders.", "r²SCAN puts the filled 5f levels of plutonium too high and the empty ones too low, so the real gap may be much wider than r²SCAN's.", "With spin–orbit coupling a gap in r²SCAN+rVV10 is usually too narrow, so it needn't be nearer the real one than the gap without.", "r²SCAN+rVV10 can choose the wrong magnetic order, or give one to a crystal that really has none."], "caution": "Some of these results are doubtful; see the notes after them.", "structure": {"cell": {"a": 7.042, "b": 4.04, "c": 7.765, "beta": 107.4}, "sites": [["Tl", "1a", 0, 0, 0], ["Tl", "1e", 0.5, 0.5, 0], ["Y", "1f", 0, 0.5, 0.5], ["Pu", "1g", 0.5, 0, 0.5], ["S", "2m", 0.2287, 0, 0.7004], ["S", "2n", 0.2611, 0.5, 0.2983]], "relaxed_in": "r²SCAN+rVV10", "starting_structure": "a calculated one from the Alexandria database"}, "values": {"sites": {"Tl1": {"Vzz_1e21_V_per_m2": -7.0, "asymmetry": 0.02}, "Tl2": {"Vzz_1e21_V_per_m2": -6.13, "asymmetry": 0.02}, "Y": {"Vzz_1e21_V_per_m2": 2.0, "asymmetry": 0.02}, "Pu": {"Vzz_1e21_V_per_m2": null}, "S1": {"Vzz_1e21_V_per_m2": -1.27, "asymmetry": 0.98, "isotope": "33S", "quadrupole_coupling_size_MHz": 2.13, "highest_NQR_line_MHz": 1.23}, "S2": {"Vzz_1e21_V_per_m2": 1.7, "asymmetry": 0.12, "Vzz_axis": "at 56° to its shortest bond (to Y)", "isotope": "33S", "quadrupole_coupling_size_MHz": 2.86, "highest_NQR_line_MHz": 1.43}}}, "ground_state": {"method": "r²SCAN+rVV10", "program": "dft", "energy_above_hull_meV_per_atom": 1, "magnetic_order": "antiferromagnetic"}, "notes_on_the_results": {"notes": ["In 10²¹ V/m², Vzz comes out as +15.1 (asymmetry 0.31) at Pu. That isn't given as a value, since the f shell may be partly filled, and this calculation can't be relied on for which of its orbitals are filled.", "By Löwdin's projections, S1's p orbital along the axis of Vzz holds 1.59 electrons, and the two across it 1.56 each on average; S2's p orbital along the axis of Vzz holds 1.52 electrons, and the two across it 1.56 each on average. These counts move charge from anions to cations, so they compare only between sites with like neighbours, and to about 0.03 electron. In our tests an imbalance of under 0.2 electron followed the gradient poorly.", "Where the asymmetry is near 1, Vzz's sign and axis say little.", "The remaining notes are on the crystal's structure and ground state.", "The ground state's moments on plutonium are the spins alone, without the orbital moments that spin–orbit coupling brings. The real moments on plutonium, and their order, may be quite different, or they may vanish."]}, "run_times": {"this_property": ["r²SCAN+rVV10 single point with electric field gradients (16 atoms, 105 k-points, spin-polarised): 2.8 min on 16 vCPUs (Intel Xeon).", "r²SCAN+rVV10 single point (16 atoms, 105 k-points, spin-polarised): 81 s on 16 vCPUs (AMD EPYC).", "Together these used 66 vCPU-minutes."]}}